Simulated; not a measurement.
{"formula": "LiLuMnO3", "space_group": "Cmcm", "property": "Bader charges", "method": {"name": "r²SCAN+U (U = 1.7 eV on Mn), with Bader's analysis of the density", "program": "our DFT code", "known_error": "In our tests on over 100 crystals, our DFT code's and VASP's mean charges of an element differed by 0.01 e in the median, and by about 0.3 e at most, in perchlorates, where our DFT code's match a calculation with all the electrons."}, "notes": ["A Bader charge is not an oxidation state: in a salt it's usually smaller, and in an alloy it also counts how the atoms share the space.", "Our own script averages the atoms' charges, and gives any maximum of the density on a bond between two like atoms of a non-metal or metalloid to those atoms.", "The remaining notes are on the crystal's structure and ground state.", "In our tests on oxides of divalent Mn or Ni, the gap in r²SCAN with a U was mostly too narrow, by up to 1.8 eV.", "r²SCAN+U can choose the wrong magnetic order, or give one to a crystal that really has none."], "structure": {"cell": {"a": 3.592, "b": 10.316, "c": 9.357}, "sites": [["Li", "4c", 0, 0.2785, 0.25], ["Lu", "4a", 0, 0, 0], ["Mn", "4c", 0, 0.5278, 0.25], ["O", "4c", 0, 0.0972, 0.25], ["O", "8f", 0, 0.3969, 0.0892]], "relaxed_in": "r²SCAN+U (U = 1.7 eV on Mn)", "starting_structure": "a calculated one from the Open Quantum Materials Database"}, "values": {"mean_charges_e": {"Li": 0.89, "Lu": 2.16, "Mn": 1.34, "O": -1.47}, "mean_basin_volumes_Å3": {"Li": 3.6, "Lu": 13.4, "Mn": 12.2, "O": 19.2}}, "ground_state": {"method": "r²SCAN+U", "program": "our DFT code", "energy_above_hull_meV_per_atom": 336, "magnetic_order": "antiferromagnetic"}, "run_times": {"this_property": ["Our DFT code, r²SCAN+U single point with Bader charges (24 atoms, 108 k-points, spin-polarised): 48 s on 16 vCPUs (Intel Xeon)."]}}